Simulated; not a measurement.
{"formula": "Au2B2SeS3", "space_group": "C2", "property": "Seebeck coefficient against doping and temperature", "of": {"carriers": "holes"}, "method": {"name": "Boltzmann equation at a constant relaxation time, on r²SCAN's bands with spin–orbit coupling", "program": "The DFT code and BoltzTraP2 26.3.1", "known_error": "In our only tests with gaps over 1 eV in r²SCAN, on three oxides and TiCoSb, whose gaps reach 2.2 eV, it fell short of all 14 measured coefficients, typically by a third."}, "notes": ["BoltzTraP2 interpolated the bands from 460 k-points that symmetry leaves distinct, and misses further points near the edges by about 2 meV.", "Each mass is that of one parabolic band with as many holes and the same conductivity or Seebeck coefficient.", "The values without an axis are for grains of all orientations side by side. In so low a symmetry the axes are the conductivity's principal ones, which are found anew at each doping and temperature.", "While one sign of carrier conducts, the coefficient depends on how the relaxation time changes with energy, and not on its length. The second set of values has scattering in proportion to the density of states, which in doped crystals missed measurements by more, nearly always falling short, and sometimes had the wrong sign.", "Doping only moves the Fermi level in the static crystal's bands, which is crude at 10²¹ per cm³. Phonon drag and polarons are left out, and whether the crystal can be so doped or so heated isn't calculated.", "The remaining notes are on the crystal's structure and ground state.", "The gap in r²SCAN is typically 20 to 30% too narrow, by our tests.", "With spin–orbit coupling a gap in r²SCAN is usually too narrow, so it needn't be nearer the real one than the gap without."], "caution": "Some of these results are doubtful; see the notes after them.", "structure": {"cell": {"a": 10.581, "b": 5.369, "c": 5.576, "beta": 122.32}, "sites": [["Au", "4c", 0.1214, 0, 0.8038], ["B", "4c", 0.1324, 0.5211, 0.3888], ["Se", "2a", 0, 0.7155, 0], ["S", "2b", 0, 0.3689, 0.5], ["S", "4c", 0.2295, 0.2528, 0.3184]], "relaxed_in": "r²SCAN", "starting_structure": "a guess, made by putting other elements into a known structure and scaling its cell"}, "values": {"net_doping_per_cm3": [1e+18, 1e+19, 1e+20, 1e+21], "seebeck_coefficient_microvolt_per_K": {"300 K": [440, 249, 103, 66], "600 K": [576, 381, 211, 114], "900 K": [680, 483, 297, 154]}, "seebeck_coefficient_with_scattering_by_density_of_states_microvolt_per_K": {"300 K": [374, 186, 40, -15], "600 K": [474, 278, 100, -14], "900 K": [552, 355, 166, 18]}, "seebeck_coefficient_by_axis_microvolt_per_K": {"best conducting": {"300 K": [440, 249, 102, 65], "600 K": [575, 380, 211, 114], "900 K": [680, 483, 297, 155]}, "second": {"300 K": [438, 247, 98, 74], "600 K": [564, 369, 197, 124], "900 K": [664, 468, 282, 163]}, "third": {"300 K": [443, 252, 111, 58], "600 K": [592, 398, 230, 104], "900 K": [698, 501, 314, 142]}}, "conductivity_over_relaxation_time_1e18_per_ohm_m_s": {"300 K": [0.043, 0.42, 3.7, 23], "600 K": [0.034, 0.34, 3.1, 20], "900 K": [0.024, 0.24, 2.3, 17]}, "conductivity_over_relaxation_time_by_axis_1e18_per_ohm_m_s": {"best conducting": {"300 K": [0.051, 0.5, 4.4, 28], "600 K": [0.041, 0.4, 3.6, 24], "900 K": [0.029, 0.28, 2.7, 20]}, "second": {"300 K": [0.046, 0.45, 3.9, 22], "600 K": [0.035, 0.35, 3.0, 19], "900 K": [0.023, 0.23, 2.1, 16]}, "third": {"300 K": [0.031, 0.31, 2.8, 19], "600 K": [0.027, 0.26, 2.5, 17], "900 K": [0.021, 0.2, 2.0, 14]}}, "undoped_seebeck_coefficient_microvolt_per_K": {"900 K": -430}, "undoped_seebeck_coefficient_with_scattering_by_density_of_states_microvolt_per_K": {"900 K": -757}, "undoped_seebeck_coefficient_by_axis_microvolt_per_K": {"best conducting": {"900 K": -456}, "second": {"900 K": -332}, "third": {"900 K": -497}}, "undoped_conductivity_over_relaxation_time_1e18_per_ohm_m_s": {"900 K": 0.00028}, "undoped_conductivity_over_relaxation_time_by_axis_1e18_per_ohm_m_s": {"best conducting": {"900 K": 0.00031}, "second": {"900 K": 0.00027}, "third": {"900 K": 0.00026}}, "undoped_carriers_of_each_sign_per_cm3": {"900 K": 3200000000000000.0}, "fermi_level_below_the_valence_band_top_eV": {"300 K": [-0.07, 0.0, 0.1, 0.27], "600 K": [-0.2, -0.08, 0.06, 0.24], "900 K": [-0.39, -0.21, -0.02, 0.19]}, "conductivity_mass_in_electron_masses": {"300 K": [0.66, 0.67, 0.76, 1.2], "600 K": [0.83, 0.84, 0.92, 1.4], "900 K": [1.2, 1.2, 1.2, 1.7]}, "seebeck_mass_in_electron_masses": {"300 K": [0.66, 0.67, 0.8, 2.3], "600 K": [0.95, 0.96, 1.1, 2.1], "900 K": [1.4, 1.4, 1.5, 2.1]}, "highest_power_factor_over_relaxation_time_1e10_W_per_m_K2_s": {"300 K": 10, "600 K": 26, "900 K": 39}, "doping_at_that_power_factor_per_cm3": {"300 K": 1e+21, "600 K": 1e+21, "900 K": 1e+21}, "seebeck_coefficient_at_that_power_factor_microvolt_per_K": {"300 K": 66, "600 K": 114, "900 K": 154}, "with_a_coefficient_of_at_least_100_microvolt_per_K": {"highest_power_factor_over_relaxation_time_1e10_W_per_m_K2_s": {"300 K": 4.0}, "doping_at_that_power_factor_per_cm3": {"300 K": 1e+20}, "seebeck_coefficient_at_that_power_factor_microvolt_per_K": {"300 K": 101}}, "gap_of_these_bands_eV": 1.55}, "ground_state": {"method": "r²SCAN", "program": "dft", "energy_above_hull_meV_per_atom": 252, "magnetic_order": "none"}, "notes_on_the_results": {"notes": ["The bands have a gap of 1.55 eV, against a gap of 1.70 eV without spin–orbit coupling.", "Within 0.3 eV of their top, the valence bands have maxima at a point near k = (0.74, 0, −0.33) (2 valleys, in one spin–orbit branch), at a point near k = (0.81, 0, −0.37) (2 valleys, in one spin–orbit branch, 0.18 eV lower), at a point near k = (0.99, 0.27, 0) (2 valleys, in one spin–orbit branch, 0.22 eV lower) and at a point near k = (1, 0.31, 0) (2 valleys, in one spin–orbit branch, 0.26 eV lower). Here k is in the reciprocal axes of the conventional cell. Valleys with a barrier of under 15 meV between them count as one. Where the coupling parts the spins, a valley that is named for a point may lie beside it.", "The undoped values hang on the gap, and the coefficient above all on the assumption that electrons and holes have the same relaxation time. At 900 K they hold only for a perfect crystal, since a real one's defects can outnumber so few carriers. At 900 K the coefficient can be tens of μV/K off, since the sums count no state over 18 kT from the Fermi level. At 300 and 600 K the gap is too wide for the sums to give them.", "The highest power factor is sought among the dopings of 10¹⁷ to 10²¹ per cm³ that give the coefficient the carriers' own sign, and leave the Fermi level within 0.5 eV of the gap. At 300, 600 and 900 K it is still rising at one of those limits. At 300 K its coefficient is under 100 μV/K in size, so the carriers' own conduction of heat would leave a poor thermoelectric.", "The remaining notes are on the crystal's structure and ground state.", "The crystal's relaxation moved far from the starting structure.", "Started from a learned potential's guess instead, DFT relaxes the crystal into another form, with space group C2 and 16.65 Å³ per atom, which is 5 meV per atom lower, and which the energy above the hull doesn't count."]}, "run_times": {"this_property": ["r²SCAN+SOC single point with band energies, 3 runs (8 atoms, 72 k-points): from 9 s (bands at 88 k-points) to 40 s (bands at 153 k-points) on 16 vCPUs, summing to 85 s.", "r²SCAN+SOC single point with band energies (8 atoms, 72 k-points, bands at 5 k-points): 20 s on 4 vCPUs (Intel Xeon).", "BoltzTraP2, band interpolation and Boltzmann transport (8 atoms, 14 bands, 460 irreducible k-points): 40 s on 4 vCPUs (Intel Xeon).", "BoltzTraP2, band interpolation and search for valleys (8 atoms, 14 bands, 460 irreducible k-points): 31 s on 4 vCPUs (Intel Xeon).", "Together these used 29 vCPU-minutes."]}}